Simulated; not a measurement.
{"formula": "Y2NiCoO6", "space_group": "P2_1/c", "property": "infrared spectrum", "method": {"name": "r²SCAN+U (U = 2.4 eV on Ni and 2.3 eV on Co), from the harmonic vibrations at Γ and the Born charges, with those charges from Berry phases, and with the electronic permittivity in HSE06", "program": "dft", "known_error": "In our tests of r²SCAN on 200 measured infrared and Raman lines of 41 crystals, half of the frequencies were within 1.6% and nine in ten within 7%, soft ones worst, but no intensity was compared with a measurement; none of those tests was on a magnet."}, "notes": ["In our tests HSE06's electronic permittivity was 5% below the measured one in MnO, and 7 to 25% below PBEsol+U's in four oxides.", "By symmetry, the optical modes are 12Ag + 12Bg, seen in Raman spectra alone; and 17Au + 16Bu, seen in infrared spectra alone.", "Only a few kinds of bond are examined in naming a mode's motion, so it may also stretch others.", "The lines are at their harmonic, transverse frequencies. Stability away from Γ wasn't calculated. Intensities are areas, averaged over directions and for a mole of the formula as it's written. A relative one has the largest as 100, and is null where symmetry forbids the line. Brackets give the direction of the field that is absorbed. Only the main shares of the kinetic energy are given.", "The remaining notes are on the crystal's structure and ground state.", "In our tests on oxides, the gap in r²SCAN with a U missed measured ones by 0.5 eV on average, and was about as often too wide as too narrow.", "r²SCAN+U can choose the wrong magnetic order, or give one to a crystal that really has none."], "caution": "Some of these results are doubtful; see the notes after them.", "values": {"infrared_active_lines": 33, "strongest_line_cm-1": 493, "its_intensity_km_per_mol": 1110, "total_intensity_km_per_mol": 7778, "highest_polar_longitudinal_frequency_cm-1": 672, "lines": [{"frequency_cm-1": 114, "symmetry": "Au (∥ b)", "relative_intensity": 0, "raman_active": false, "kinetic_energy": "Y 72%"}, {"frequency_cm-1": 138, "symmetry": "Bg", "relative_intensity": null, "raman_active": true, "kinetic_energy": "Y 94%"}, {"frequency_cm-1": 146, "symmetry": "Ag", "relative_intensity": null, "raman_active": true, "kinetic_energy": "Y 91%"}, {"frequency_cm-1": 151, "symmetry": "Au (∥ b)", "relative_intensity": 0, "raman_active": false, "kinetic_energy": "Y 72%"}, {"frequency_cm-1": 166, "symmetry": "Bu (⊥ b)", "relative_intensity": 0, "raman_active": false, "kinetic_energy": "Y 64%, Ni 18%"}, {"frequency_cm-1": 178, "symmetry": "Ag", "relative_intensity": null, "raman_active": true, "kinetic_energy": "Y 94%"}, {"frequency_cm-1": 182, "symmetry": "Ag", "relative_intensity": null, "raman_active": true, "kinetic_energy": "Y 88%"}, {"frequency_cm-1": 185, "symmetry": "Bu (⊥ b)", "relative_intensity": 0, "raman_active": false, "kinetic_energy": "Ni 45%, O 27%, Co 27%"}, {"frequency_cm-1": 187, "symmetry": "Bg", "relative_intensity": null, "raman_active": true, "kinetic_energy": "Y 73%, O 27%"}, {"frequency_cm-1": 187, "symmetry": "Au (∥ b)", "relative_intensity": 0, "raman_active": false, "kinetic_energy": "Ni 34%, O 24%, Y 23%"}, {"frequency_cm-1": 200, "symmetry": "Bu (⊥ b)", "relative_intensity": 44, "raman_active": false, "kinetic_energy": "Y 52%, O 22%"}, {"frequency_cm-1": 201, "symmetry": "Bu (⊥ b)", "relative_intensity": 35, "raman_active": false, "kinetic_energy": "Y 49%, Ni 25%, O 17%"}, {"frequency_cm-1": 214, "symmetry": "Bg", "relative_intensity": null, "raman_active": true, "kinetic_energy": "Y 93%"}, {"frequency_cm-1": 215, "symmetry": "Au (∥ b)", "relative_intensity": 2, "raman_active": false, "kinetic_energy": "Ni 68%, Y 16%"}, {"frequency_cm-1": 234, "symmetry": "Au (∥ b)", "relative_intensity": 13, "raman_active": false, "kinetic_energy": "Ni 38%, Y 30%, Co 20%"}, {"frequency_cm-1": 272, "symmetry": "Bg", "relative_intensity": null, "raman_active": true, "kinetic_energy": "O 82%, Y 18%"}, {"frequency_cm-1": 275, "symmetry": "Au (∥ b)", "relative_intensity": 5, "raman_active": false, "kinetic_energy": "O 43%, Ni 28%, Co 23%"}, {"frequency_cm-1": 281, "symmetry": "Bu (⊥ b)", "relative_intensity": 37, "raman_active": false, "kinetic_energy": "Ni 55%, O 23%, Co 19%"}, {"frequency_cm-1": 282, "symmetry": "Ag", "relative_intensity": null, "raman_active": true, "kinetic_energy": "O 85%, Y 15%"}, {"frequency_cm-1": 282, "symmetry": "Au (∥ b)", "relative_intensity": 3, "raman_active": false, "kinetic_energy": "O 34%, Co 31%, Ni 28%"}, {"frequency_cm-1": 296, "symmetry": "Bu (⊥ b)", "relative_intensity": 15, "raman_active": false, "kinetic_energy": "Ni 41%, Co 34%, O 18%"}, {"frequency_cm-1": 301, "symmetry": "Au (∥ b)", "relative_intensity": 38, "raman_active": false, "kinetic_energy": "Ni 35%, O 35%, Co 24%"}, {"frequency_cm-1": 303, "symmetry": "Ag", "relative_intensity": null, "raman_active": true, "kinetic_energy": "O 96%"}, {"frequency_cm-1": 306, "symmetry": "Bu (⊥ b)", "relative_intensity": 24, "raman_active": false, "kinetic_energy": "Ni 51%, O 32%, Y 16%"}, {"frequency_cm-1": 313, "symmetry": "Bg", "relative_intensity": null, "raman_active": true, "kinetic_energy": "O 95%"}, {"frequency_cm-1": 319, "symmetry": "Au (∥ b)", "relative_intensity": 2, "raman_active": false, "kinetic_energy": "O 48%, Co 24%, Y 16%"}, {"frequency_cm-1": 336, "symmetry": "Ag", "relative_intensity": null, "raman_active": true, "kinetic_energy": "O 99%"}, {"frequency_cm-1": 342, "symmetry": "Bu (⊥ b)", "relative_intensity": 2, "raman_active": false, "kinetic_energy": "O 74%, Co 22%"}, {"frequency_cm-1": 350, "symmetry": "Bg", "relative_intensity": null, "raman_active": true, "kinetic_energy": "O 92%"}, {"frequency_cm-1": 365, "symmetry": "Au (∥ b)", "relative_intensity": 0, "raman_active": false, "kinetic_energy": "O 85%"}, {"frequency_cm-1": 386, "symmetry": "Bu (⊥ b)", "relative_intensity": 0, "raman_active": false, "kinetic_energy": "O 60%, Co 30%"}, {"frequency_cm-1": 407, "symmetry": "Bg", "relative_intensity": null, "raman_active": true, "kinetic_energy": "O 96%"}, {"frequency_cm-1": 409, "symmetry": "Ag", "relative_intensity": null, "raman_active": true, "kinetic_energy": "O 100%", "motion": "stretches Ni–O and Co–O"}, {"frequency_cm-1": 416, "symmetry": "Ag", "relative_intensity": null, "raman_active": true, "kinetic_energy": "O 95%"}, {"frequency_cm-1": 422, "symmetry": "Bg", "relative_intensity": null, "raman_active": true, "kinetic_energy": "O 99%", "motion": "stretches Ni–O and Co–O"}, {"frequency_cm-1": 425, "symmetry": "Bu (⊥ b)", "relative_intensity": 17, "raman_active": false, "kinetic_energy": "O 64%, Co 28%"}, {"frequency_cm-1": 426, "symmetry": "Au (∥ b)", "relative_intensity": 74, "raman_active": false, "kinetic_energy": "O 60%, Co 35%"}, {"frequency_cm-1": 447, "symmetry": "Au (∥ b)", "relative_intensity": 15, "raman_active": false, "kinetic_energy": "O 81%"}, {"frequency_cm-1": 469, "symmetry": "Ag", "relative_intensity": null, "raman_active": true, "kinetic_energy": "O 100%", "motion": "stretches Ni–O and Co–O"}, {"frequency_cm-1": 474, "symmetry": "Bu (⊥ b)", "relative_intensity": 42, "raman_active": false, "kinetic_energy": "O 79%, Co 18%"}, {"frequency_cm-1": 479, "symmetry": "Ag", "relative_intensity": null, "raman_active": true, "kinetic_energy": "O 100%"}, {"frequency_cm-1": 489, "symmetry": "Au (∥ b)", "relative_intensity": 26, "raman_active": false, "kinetic_energy": "O 88%"}, {"frequency_cm-1": 493, "symmetry": "Bu (⊥ b)", "relative_intensity": 100, "raman_active": false, "kinetic_energy": "O 69%, Co 27%"}, {"frequency_cm-1": 503, "symmetry": "Bg", "relative_intensity": null, "raman_active": true, "kinetic_energy": "O 98%"}, {"frequency_cm-1": 504, "symmetry": "Ag", "relative_intensity": null, "raman_active": true, "kinetic_energy": "O 99%"}, {"frequency_cm-1": 523, "symmetry": "Bu (⊥ b)", "relative_intensity": 8, "raman_active": false, "kinetic_energy": "O 90%"}, {"frequency_cm-1": 523, "symmetry": "Au (∥ b)", "relative_intensity": 27, "raman_active": false, "kinetic_energy": "O 87%", "motion": "stretches Ni–O"}, {"frequency_cm-1": 528, "symmetry": "Bu (⊥ b)", "relative_intensity": 1, "raman_active": false, "kinetic_energy": "O 93%", "motion": "stretches Co–O"}, {"frequency_cm-1": 528, "symmetry": "Bg", "relative_intensity": null, "raman_active": true, "kinetic_energy": "O 100%"}, {"frequency_cm-1": 542, "symmetry": "Bg", "relative_intensity": null, "raman_active": true, "kinetic_energy": "O 100%"}, {"frequency_cm-1": 546, "symmetry": "Au (∥ b)", "relative_intensity": 42, "raman_active": false, "kinetic_energy": "O 93%", "motion": "stretches Co–O and Ni–O"}, {"frequency_cm-1": 549, "symmetry": "Ag", "relative_intensity": null, "raman_active": true, "kinetic_energy": "O 100%", "motion": "stretches Co–O and Ni–O"}, {"frequency_cm-1": 562, "symmetry": "Au (∥ b)", "relative_intensity": 0, "raman_active": false, "kinetic_energy": "O 82%, Co 17%", "motion": "stretches Co–O"}, {"frequency_cm-1": 568, "symmetry": "Bu (⊥ b)", "relative_intensity": 41, "raman_active": false, "kinetic_energy": "O 91%", "motion": "stretches Co–O and Ni–O"}, {"frequency_cm-1": 570, "symmetry": "Bg", "relative_intensity": null, "raman_active": true, "kinetic_energy": "O 97%", "motion": "stretches Co–O and Ni–O"}, {"frequency_cm-1": 593, "symmetry": "Bu (⊥ b)", "relative_intensity": 80, "raman_active": false, "kinetic_energy": "O 85%", "motion": "stretches Co–O and Ni–O"}, {"frequency_cm-1": 605, "symmetry": "Au (∥ b)", "relative_intensity": 4, "raman_active": false, "kinetic_energy": "O 77%, Co 23%", "motion": "stretches Co–O"}]}, "structure": {"cell": {"a": 5.192, "b": 5.53, "c": 9.048, "beta": 124.8}, "sites": [["Y", "4e", 0.23, 0.0719, 0.7493], ["Ni", "2a", 0, 0, 0], ["Co", "2d", 0.5, 0, 0.5], ["O", "4e", 0.1529, 0.1886, 0.4501], ["O", "4e", 0.2617, 0.7064, 0.4465], ["O", "4e", 0.3597, 0.0315, 0.2582]], "relaxed_in": "r²SCAN+U (U = 2.4 eV on Ni and 2.3 eV on Co)", "starting_structure": "a calculated one from the Alexandria database"}, "ground_state": {"method": "r²SCAN+U", "program": "dft", "energy_above_hull_meV_per_atom": 0, "magnetic_order": "ferromagnetic"}, "notes_on_the_results": {"notes": ["The second strongest line, at 593 cm⁻¹, is 80% as strong as the strongest, so a small error could make them change places.", "The Born charges, as means over directions and each element's atoms, are 3.92 for Y, 2.36 for Ni, 2.96 for Co and −2.19 for O. A line's dipole needn't follow from the mean Born charges, since their principal values run from −3.46 to −1.27 for O.", "The remaining notes are on the crystal's structure and ground state.", "Learned potentials relaxed some other structures of this formula and put them higher, and DFT didn't calculate them, so one may still be lower."]}, "run_times": {"this_property": ["r²SCAN+U finite-difference Γ-point phonons with their ground state (20 atoms, 96 k-points, spin-polarised): 17 min on 16 vCPUs (AMD EPYC).", "r²SCAN+U single point with Berry-phase polarisation, 31 runs (20 atoms, 245 k-points, spin-polarised): 16 s to 2.9 min each on 16 vCPUs, summing to 51 min.", "HSE06 single point (20 atoms, 36 k-points, spin-polarised): 3.5 min on 16 vCPUs (AMD EPYC).", "HSE06 DFPT permittivity and Born charges with their ground state (20 atoms, 36 k-points, further k-points of its own for the field's response, spin-polarised): 27 min on 32 vCPUs (Intel Xeon).", "Together these used 33 vCPU-hours."]}}